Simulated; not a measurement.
{"formula": "PbP2O6", "space_group": "P2_1/c", "property": "spin–orbit splittings at the band edges", "method": {"name": "r²SCAN with spin–orbit coupling", "program": "dft", "known_error": "In our tests on 11 semiconductors with no atom heavier than tellurium, r²SCAN's split-off energies were typically 5% under the measured ones (in Carrier and Wei, arXiv:cond-mat/0403409), while its gaps are usually too narrow, and its spin splittings have had only one test against measurement (Sakano et al., arXiv:1205.3005)."}, "notes": ["The bands, and so the gap, were made self-consistent with spin–orbit coupling, with no atom moved.", "The crystal has an inversion, which with time reversal keeps every level twofold, so no band's spins are split.", "Coordinates of k are in the reciprocal axes of the conventional cell.", "The remaining notes are on the crystal's structure and ground state.", "The gap in r²SCAN is typically 20 to 30% too narrow, by our tests.", "With spin–orbit coupling a gap in r²SCAN is usually too narrow, so it needn't be nearer the real one than the gap without."], "caution": "The crystal's structure or ground state is in some doubt; see the notes after the results.", "values": {"r²SCAN_gap_without_the_coupling_eV": 5.04, "r²SCAN_gap_with_the_coupling_eV": 4.6, "valence_top_at": "zone-boundary point k = (0, 0.5, 0.5)", "conduction_bottom_at": "near k = (0, 0.42, 0)", "valence_spin_splitting_meV": 0, "valence_spin_splitting_coefficient_α_eV_Å": 0, "conduction_spin_splitting_meV": 0, "conduction_spin_splitting_coefficient_α_eV_Å": 0}, "structure": {"cell": {"a": 7.318, "b": 8.03, "c": 17.418, "beta": 91.26}, "sites": [["Pb", "4e", 0.019, 0.1456, 0.3242], ["Pb", "4e", 0.4748, 0.6208, 0.1033], ["P", "4e", 0.1376, 0.197, 0.5409], ["P", "4e", 0.2356, 0.0169, 0.1417], ["P", "4e", 0.2506, 0.7157, 0.9106], ["P", "4e", 0.3708, 0.5151, 0.3079], ["O", "4e", 0.0729, 0.7493, 0.9592], ["O", "4e", 0.0766, 0.0564, 0.1903], ["O", "4e", 0.1709, 0.058, 0.5971], ["O", "4e", 0.1891, 0.1712, 0.4596], ["O", "4e", 0.2142, 0.6035, 0.8434], ["O", "4e", 0.2502, 0.6573, 0.612], ["O", "4e", 0.2398, 0.1369, 0.0686], ["O", "4e", 0.2916, 0.5988, 0.3833], ["O", "4e", 0.2969, 0.5945, 0.2364], ["O", "4e", 0.3486, 0.168, 0.8181], ["O", "4e", 0.4023, 0.6643, 0.9646], ["O", "4e", 0.4176, 0.0687, 0.1879]], "relaxed_in": "r²SCAN", "starting_structure": "a measured one from the Crystallography Open Database"}, "ground_state": {"method": "r²SCAN", "program": "dft", "energy_above_hull_meV_per_atom": 0, "magnetic_order": "none"}, "notes_on_the_results": {"notes": ["Without the coupling, neither edge is a threefold level that lies clear of the other bands, so no split-off energy is given.", "The remaining notes are on the crystal's structure and ground state.", "The ground state's band edges weren't searched for again with spin–orbit coupling, so its gap with that may be too wide."]}, "run_times": {"this_property": ["r²SCAN+SOC single point with band energies (72 atoms, 12 k-points, with a search for the band edges over many further k-points): 77 s on 16 vCPUs (Intel Xeon)."]}}